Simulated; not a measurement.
{"formula": "PmCrWO6", "space_group": "P-31c", "property": "magnetic ground state among collinear orders", "method": {"name": "r²SCAN+U (U = 1 eV on Cr and 3 eV on W)", "program": "our DFT code", "known_error": "On oxides and halides with a U in our tests, it told rightly whether a magnet has a net moment or is an antiferromagnet in 158 of 184, missed measured ordered moments by 0.3 μB on average, and gave an order to 10 of 11 that really have none. Its competing phases and elements may have used any of our builds. Put on one zero, their energies agreed within 0.13 meV per atom in nine of ten, but about one magnetic run in fifty ended in another state."}, "notes": ["The moments are spins alone, and a site's is that within a sphere whose radius is about 0.4 of its atom's shortest bond.", "The values with spin–orbit coupling rest on a further run, with no atom moved and the spins started along c. All the others leave it out. That run, and the one without it on the same k-points, are VASP's in r²SCAN+U, since our DFT code can't add it with our PAW files that hold 4f electrons in the core. VASP's hold them there too.", "Pm is calculated as trivalent, with its 4f electrons held in the core, so their moment and levels are left out. Its PAW file is pslibrary's, regenerated with an added f projector that was set by agreement with VASP.", "In our tests on oxides, the gap in r²SCAN with a U missed measured ones by 0.5 eV on average, and was about as often too wide as too narrow.", "With spin–orbit coupling a gap in r²SCAN+U is usually too narrow, so it needn't be nearer the real one than the gap without.", "The ground state's values with spin–orbit coupling are our DFT code's without it, plus the changes that VASP finds in r²SCAN+U, since our DFT code can't add it with our PAW files that hold 4f electrons in the core."], "caution": "Some of these results are doubtful; see the notes after them.", "values": {"magnetic_order_without_4f_moments": "ferromagnetic", "kind_of_order_is_decided_in_this_method": false, "net_moment_without_4f_moments_μB_per_formula_unit": 3.0, "magnetisation_without_4f_moments_T": 0.3, "site_moments_without_4f_moments_μB": {"Cr": 2.43}, "with_spin_orbit": {"sizes_of_spin_moments_without_4f_moments_μB": {"Cr": 2.43}, "net_spin_moment_without_4f_moments_μB_per_formula_unit": 3.0}, "without_it_on_the_same_k_points": {"sizes_of_spin_moments_without_4f_moments_μB": {"Cr": 2.43}, "net_spin_moment_without_4f_moments_μB_per_formula_unit": 3.0}, "list_of_orders": [{"order": "spins opposed in none of the Cr–Cr pairs at 5.14 Å and all at 5.84 Å", "energy_meV_per_magnetic_atom": -0.1}, {"order": "spins opposed in none of the Cr–Cr pairs at 5.14 Å and half at 5.84 Å", "energy_meV_per_magnetic_atom": -0.1}, {"order": "parallel spins", "energy_meV_per_magnetic_atom": 0}, {"order": "spins opposed in 2/3 of the Cr–Cr pairs at 5.14 Å and 1/3 at 5.84 Å", "energy_meV_per_magnetic_atom": 2.2}]}, "structure": {"cell": {"a": 5.136, "c": 10.053}, "sites": [["Pm", "2b", 0, 0, 0], ["Cr", "2c", "1/3", "2/3", 0.25], ["W", "2d", "2/3", "1/3", 0.25], ["O", "12i", 0.0093, 0.3726, 0.6433]], "relaxed_in": "r²SCAN+U (U = 1 eV on Cr and 3 eV on W)", "starting_structure": "a calculated one from the Alexandria database"}, "ground_state": {"method": "r²SCAN+U", "program": "our DFT code", "energy_above_hull_meV_per_atom": 18}, "notes_on_the_results": {"notes": ["By their coarse meshes of k-points, the list's energies can be several meV off.", "The magnetic order is undecided, since the lowest states are too close to rank with confidence. One of them has opposed spins and no net moment, and the values are for another.", "No state is clearly lower than this one, of those found from seven collinear starts. The list's distances and energies, per Cr, are from rougher runs with fewer k-points, on the structure relaxed from parallel spins. With the full k-points, and relaxed only where that promised a gain, the best other state lies 0.1 meV per Cr lower. That is so slight that parallel spins are shown by convention. The gap depends on the order: in r²SCAN+U and on the same k-points, another state, with opposed spins and no net moment, has a gap that is 0.10 eV wider. The list leaves out further states, from +2.3 up.", "The ground state's band edges weren't searched for again with spin–orbit coupling, so its gap with that may be too wide."]}}